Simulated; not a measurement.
{"material": "amorphous Ta₅₃Si₂₅Sr₂₂ oxide", "family": "amorphous high-κ oxides", "design": {"base": "Ta", "second": "Sr", "second_percent": 22, "third": "Si", "third_percent": 25, "fourth": null, "fourth_percent": 0, "nitrogen": 0}, "nominal_atomic_percent": {"O": 67.16, "Si": 8.21, "Sr": 7.22, "Ta": 17.41}, "method": "The learned potential PET-MAD-S 1.6 cooled 6 melts of about 103 atoms (starting temperature 4100 to 4500 K) at 91 to 98 K/ps, with its pressure corrected to DFT's, to 45% of their starting temperature, and then to 300 K in a few ps. r²SCAN+rVV10 then relaxed each glass's atoms and volume at 0 K. Springs kept the hot anions from pairing. So fast a quench leaves more disorder than a real glass has, and the composition may really crystallise or unmix. VASP then calculated the cells in r²SCAN+rVV10 at one k-point, without spin. A cell counts as relaxed if no force is over 0.15 eV/Å. A learned potential proposes how the ions follow a strain or a field, and directions in which it slides are pinned. That can leave one cell's modulus a fifth too high. The moduli are Voigt's averages, an upper bound. Neighbours are counted within 1.32 times the cation's usual distance to its three nearest anions, and their means are over the cations. The mean bond length averages each kind of bond's median. The formation energy is from the elements' crystals and molecules, whose runs had their own cutoff and k-meshes, with no correction. The electrons' responses are plain r²SCAN's. The spectrum is of independent electrons on a finer mesh, with the empty bands raised by HSE06's shift. Tauc's line is fitted where α is 30,000 to 200,000 per cm, and no gap is given where it ends well below the cells' lowest transitions. The index is at 633 nm, from ε∞ in a finite field, with that spectrum's dispersion.", "check_against_measurements": {"summary": "Against measurements on dense films and bulk glasses of oxides and oxynitrides, this method's mean error, and its root-mean-square error in a change, were: density 1% low and 5% (45 cases); Young's modulus 18% low and 21% (29 cases); index 1% high and 3% (34 cases); dielectric constant κ 3% low and 37% (76 cases); Tauc gap 13% low and 23% (31 cases, and 1 with no value). Over amorphous materials of all sorts, they were 1% high and 2% for 50 bond lengths, and 1% high and 13% for 53 coordination numbers. No formation energy or thermal conductivity was compared.", "properties": {"density": {"bar": "met", "least_change_taken_as_resolved": "12%"}, "Young's modulus": {"bar": "missed, with an error in a change of 21% (23% among films), against a bar of 11% and 64% for predicting no change", "least_change_taken_as_resolved": "26%"}, "refractive index": {"bar": "missed, with an error in a change of 4.1% among films, against a bar of 3.5% and 19% for predicting no change", "least_change_taken_as_resolved": "7%"}, "dielectric constant κ": {"bar": "missed, with an error in a change of 37% (45% among films), against a bar of 15% and 90% for predicting no change", "least_change_taken_as_resolved": "57%"}, "Tauc gap": {"bar": "missed, with an error in a change of 23%, against a bar of 9% and 39% for predicting no change", "least_change_taken_as_resolved": "26%"}, "mean bond length": {"bar": "missed, with an error in a change of 2.7% among films, against a bar of 2% and 22% for predicting no change", "least_change_taken_as_resolved": "4%"}, "mean coordination number": {"bar": "missed, with an error in a change of 13% (15% among films), against a bar of 10% and 69% for predicting no change", "least_change_taken_as_resolved": "17%"}}}, "density_g_per_cm3": {"mean": 5.934, "standard_error": 0.083, "cells": 6}, "youngs_modulus_gpa": {"mean": 71.8, "standard_error": 4.19, "cells": 6}, "refractive_index": {"mean": 1.881, "standard_error": 0.016, "cells": 4}, "static_dielectric_constant": {"mean": 12.68, "standard_error": 0.406, "cells": 4}, "tauc_gap_ev": {"mean": 4.993, "standard_error": 0.065, "cells": 4}, "mean_coordination": {"mean": 5.591, "standard_error": 0.04, "cells": 6}, "mean_bond_length_angstrom": {"mean": 2.092, "standard_error": 0.005, "cells": 6}, "formation_energy_ev_per_atom": {"mean": -3.092, "standard_error": 0.007, "cells": 6}, "reuss_lower_bound_on_youngs_modulus_gpa": 62.907, "neighbours": {"O": {"Si": {"number": 0.484, "median_distance_angstrom": 1.627}, "Sr": {"number": 0.802, "median_distance_angstrom": 2.602}, "Ta": {"number": 1.448, "median_distance_angstrom": 1.965}}, "Si": {"O": {"number": 4.02, "median_distance_angstrom": 1.627}}, "Sr": {"O": {"number": 7.4, "median_distance_angstrom": 2.602}}, "Ta": {"O": {"number": 5.565, "median_distance_angstrom": 1.965}}}, "spectrum": {"note": "Near and below the gap it includes the defect states that so fast a quench leaves.", "photon_energy_ev": [4.0, 4.5, 5.0, 5.5, 6.0, 6.5, 7.0, 7.5, 8.0], "epsilon_2": [0.0, 0.0, 0.053, 0.421, 1.487, 2.653, 3.434, 3.783, 3.677]}, "notes_on_the_results": {"remarks": ["HSE06's highest filled and lowest empty levels at Γ, which may be a defect's, lie 4.77, 4.84, 4.86, 5.04 eV apart in the cells. It puts the six levels on each side of the gap 1.10 eV further apart, on average, than r²SCAN does.", "Tauc's line is fitted to the cells' mean r²SCAN spectrum of independent electrons, raised by that much, where α is 30,000 to 200,000 cm⁻¹. α first reaches 10,000 cm⁻¹ at 5.15 eV and 100,000 cm⁻¹ at 5.75 eV.", "The cells' own indices are 1.924, 1.882, 1.848, 1.867, and those cells' mean density is 5.964 g/cm³."]}, "run_times": ["melt and quench on the learned potential PET-MAD-S 1.6 (with VASP's single points, to correct its pressure), 6 runs (101 to 104 atoms): 6,668 to 9,608 s each on 4 vCPUs (AMD EPYC, Intel Xeon).", "r²SCAN+rVV10 relaxation in VASP, 6 runs (101 to 104 atoms): 601 to 1,865 s each on 16 vCPUs (AMD EPYC, Intel Xeon).", "r²SCAN response to a field in VASP, 4 runs (101 to 104 atoms): 1,218 to 4,539 s each on 16 vCPUs (AMD EPYC, Intel Xeon).", "r²SCAN+rVV10 force constants in VASP, 4 runs (101 to 104 atoms): 576 to 825 s each on 16 vCPUs (AMD EPYC).", "r²SCAN+rVV10 elastic constants in VASP, 6 runs (101 to 104 atoms): 961 to 1,936 s each on 16 vCPUs (AMD EPYC, Intel Xeon).", "HSE06 levels in VASP, 4 runs (101 to 104 atoms): 282 to 322 s each on 16 vCPUs (AMD EPYC, Intel Xeon).", "r²SCAN optical spectrum in VASP, 4 runs (101 to 104 atoms): 757 to 1,254 s each on 16 vCPUs (AMD EPYC).", "r²SCAN response to a field in VASP (again, by damped steps, as the Born charges had missed their sum rule) (104 atoms): 2,985 s on 16 vCPUs (AMD EPYC)."]}